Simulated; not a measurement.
{"formula": "Sr6NiZn", "space_group": "Amm2", "property": "magnetic moments under pressure", "method": {"name": "r²SCAN, from cells of slightly less and more volume with the shape and atoms relaxed, at 0 K", "program": "dft", "known_error": "In our tests of r²SCAN on three strongly magnetic metals, the net moment's fall with pressure was within 12% of the measured one in two of them, but three times too small in YFe₂, and in 29 crystals whose d ln m/d ln V was 1 or more, another meta-GGA found no magnetic order in half, and typically differed by a factor of two in the rest."}, "caution": "Some of these results are doubtful; see the notes after them.", "values": {"log_moment_slope_with_log_volume": null, "hydrostatic_bulk_modulus_GPa": null}, "structure": {"cell": {"a": 4.259, "b": 11.62, "c": 14.557}, "sites": [["Sr", "2a", 0, 0, 0], ["Sr", "2b", 0.5, 0, 0.2443], ["Sr", "4d", 0, 0.1835, 0.7498], ["Sr", "4e", 0.5, 0.1718, 0.5023], ["Ni", "2a", 0, 0, 0.6017], ["Zn", "2b", 0.5, 0, 0.6724]], "relaxed_in": "r²SCAN", "starting_structure": "a calculated one from the Alexandria database"}, "ground_state": {"method": "r²SCAN", "program": "dft", "energy_above_hull_meV_per_atom": 68, "magnetic_order": "ferromagnetic", "kind_of_order_is_decided_in_this_method": false}, "notes_on_the_results": {"notes": ["The moments end in another state, even with no strain, so the numbers that follow may be far off, and don't count as results. With 2% less and more volume (steps of 0.02 in ln V), and the shape and atoms relaxed, in the same magnetic order, the pressure changes by +0.27 and −0.26 GPa, which is a bulk modulus of 13.2 GPa. Each 1% of volume changes a by 0.25%, b by 0.25% and c by 0.50%. The integral of the spin density's size, which is 0.24 μB per atom, changes by −3.82% when squeezed and by +4.52% when stretched, but some spins turn over, so no slope is given.", "In this method a strain lowers the structure's energy, so it is mechanically unstable, and these results are for it with its symmetry kept.", "The remaining notes are on the crystal's structure and ground state.", "The magnetic order is undecided, since no order with opposed spins was tried. DFT often gives a metal weak moments that the real one lacks, so this one's may not be real."]}, "run_times": {"this_property": ["r²SCAN relaxation in a fixed cell, 9 runs (8 atoms, 288 k-points, spin-polarised): from 2.1 min (1 step) to 12 min (3 steps) on 16 vCPUs, summing to 48 min."]}}